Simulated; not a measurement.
{"formula": "MgPt4Al3", "space_group": "Pmma", "property": "electric field gradients and quadrupole couplings", "method": {"name": "r²SCAN", "program": "dft", "known_error": "These runs use's own PAW data, which differ from the ground state's."}, "notes": ["The gradients are for atoms at rest. Vzz is the tensor's principal value of largest size. A coupling is the size of eQVzz/h, for the isotope's tabulated quadrupole moment Q (Stone, IAEA, INDC(NDS)-0833, 2021). A site's number counts its element's sites in the structure's order.", "Spin–orbit coupling is left out, which can move the gradients at and beside Pt. In our tests it moved some heavy elements' by next to nothing, and Bi's in Bi₂Se₃ by over half."], "caution": "Some of these results are doubtful; see the notes after them.", "values": {"sites": {"Mg": {"Vzz_1e21_V_per_m2": -0.41, "asymmetry": 0.24, "isotope": "25Mg", "quadrupole_coupling_size_MHz": 1.99, "highest_NQR_line_MHz": 0.592}, "Pt1": {"Vzz_1e21_V_per_m2": 14.4, "asymmetry": 0.46, "Vzz_axis": "at 55° to its shortest bond (to Al)"}, "Pt2": {"Vzz_1e21_V_per_m2": -8.08, "asymmetry": 0.15, "Vzz_axis": "along b (towards a neighbouring Pt)"}, "Al1": {"Vzz_1e21_V_per_m2": 0.63, "asymmetry": 0.23, "isotope": "27Al", "quadrupole_coupling_size_MHz": 2.24, "highest_NQR_line_MHz": 0.664}, "Al2": {"Vzz_1e21_V_per_m2": 0.72, "asymmetry": 0.13, "isotope": "27Al", "quadrupole_coupling_size_MHz": 2.56, "highest_NQR_line_MHz": 0.764}, "Al3": {"Vzz_1e21_V_per_m2": -0.29, "asymmetry": 0.89, "isotope": "27Al", "quadrupole_coupling_size_MHz": 1.04, "highest_NQR_line_MHz": 0.281}}}, "structure": {"cell": {"a": 8.998, "b": 5.695, "c": 4.557}, "sites": [["Mg", "2a", 0, 0, 0], ["Pt", "4h", 0, 0.2547, 0.5], ["Pt", "4k", 0.25, 0.2555, 0.07], ["Al", "2b", 0, 0.5, 0], ["Al", "2e", 0.25, 0, 0.5616], ["Al", "2f", 0.25, 0.5, 0.5694]], "relaxed_in": "r²SCAN", "starting_structure": "a calculated one from the Alexandria database"}, "ground_state": {"method": "r²SCAN", "program": "dft", "energy_above_hull_meV_per_atom": 66, "magnetic_order": "none"}, "notes_on_the_results": {"notes": ["At Pt2, a coarser mesh of k-points changes the gradient by 6%.", "By Löwdin's projections in the DFT code, Pt1's d orbitals hold 9.14 electrons, and dxy + dx²−y² − (dxz + dyz)/2 − dz² is −0.08, with z along the axis of Vzz; Pt2's d orbitals hold 9.12 electrons, and dxy + dx²−y² − (dxz + dyz)/2 − dz² is +0.07, with z along the axis of Vzz. These counts move charge from anions to cations, so they compare only between sites with like neighbours, and to about 0.03 electron. A positive imbalance makes Vzz more positive, but uneven p orbitals, which aren't counted, often outweigh it.", "The gradient at Pt1 and Pt2 is what is left of large parts that cancel.", "At Mg, Al1, Al2 and Al3, a coarser mesh of k-points may change the gradient by up to a quarter, or by 0.04 × 10²¹ V/m² where it is small.", "We haven't compared a gradient at Pt1 and Pt2 with measurement, so the known error doesn't cover it.", "Where the asymmetry is near 1, Vzz's sign and axis say little."]}, "run_times": {"this_property": ["r²SCAN single point with electric field gradients (16 atoms, 800 k-points): 92 s on 4 vCPUs (Intel Xeon).", "r²SCAN single point with electric field gradients on a coarser k-mesh as a check (16 atoms, 378 k-points): 75 s on 4 vCPUs (Intel Xeon).", "r²SCAN single point (16 atoms, 378 k-points): 17 s on 16 vCPUs (AMD EPYC).", "Together these used 16 vCPU-minutes."]}}